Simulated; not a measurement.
{"formula": "Ag2HgGeS4", "space_group": "Pc", "property": "Seebeck coefficient against doping and temperature", "of": {"carriers": "holes"}, "method": {"name": "Boltzmann equation at a constant relaxation time, on r²SCAN's bands with spin–orbit coupling", "program": "The DFT code and BoltzTraP2 26.3.1", "known_error": "In our tests on 18 doped crystals with gaps under 1 eV in r²SCAN, it missed 76 measured coefficients by 24 μV/K in the median, and nine in ten by under 100. Our checks add no k-points between the lines that a note describes, so a value can occasionally be off by several times what they show, above all where many bands cross near an edge, as in a supercell."}, "notes": ["Each mass is that of one parabolic band with as many holes and the same conductivity or Seebeck coefficient. Those are of the holes alone, and count the undoped crystal's own among them.", "The values without an axis are for grains of all orientations side by side. In so low a symmetry the axes are the conductivity's principal ones, which are found anew at each doping and temperature.", "While one sign of carrier conducts, the coefficient depends on how the relaxation time changes with energy, and not on its length. The second set of values has scattering in proportion to the density of states, which in doped crystals missed measurements by more, nearly always falling short, and sometimes had the wrong sign.", "Doping only moves the Fermi level in the static crystal's bands, which is crude at 10²¹ per cm³. Phonon drag and polarons are left out, and whether the crystal can be so doped or so heated isn't calculated.", "The remaining notes are on the crystal's structure and ground state.", "r²SCAN puts Cu's and Ag's filled d levels too high, so such a compound's gap is typically 0.6 to 1.1 eV too narrow, and can close."], "caution": "Some of these results are doubtful; see the notes after them.", "values": {"net_doping_per_cm3": [1e+18, 1e+19, 1e+20, 1e+21], "seebeck_coefficient_microvolt_per_K": {"300 K": [548, 356, 191, 72], "600 K": [681, 484, 293, 132], "900 K": [202, 541, 355, 175]}, "seebeck_coefficient_with_scattering_by_density_of_states_microvolt_per_K": {"300 K": [428, 238, 100, 14], "600 K": [534, 372, 189, 49], "900 K": [-537, 117, 251, 89]}, "seebeck_coefficient_by_axis_microvolt_per_K": {"best conducting": {"300 K": [514, 323, 194, 81], "600 K": [679, 484, 302, 141], "900 K": [207, 551, 365, 181]}, "second": {"300 K": [571, 376, 177, 80], "600 K": [692, 494, 295, 134], "900 K": [206, 538, 353, 172]}, "third": {"300 K": [573, 378, 201, 52], "600 K": [673, 476, 282, 118], "900 K": [191, 532, 346, 169]}}, "conductivity_over_relaxation_time_1e18_per_ohm_m_s": {"300 K": [0.021, 0.2, 1.9, 15], "600 K": [0.016, 0.16, 1.6, 13], "900 K": [0.022, 0.13, 1.2, 11]}, "conductivity_over_relaxation_time_by_axis_1e18_per_ohm_m_s": {"best conducting": {"300 K": [0.025, 0.24, 2.0, 17], "600 K": [0.017, 0.17, 1.6, 14], "900 K": [0.024, 0.14, 1.3, 12]}, "second": {"300 K": [0.019, 0.19, 1.9, 15], "600 K": [0.016, 0.16, 1.5, 13], "900 K": [0.022, 0.13, 1.2, 11]}, "third": {"300 K": [0.017, 0.17, 1.7, 14], "600 K": [0.016, 0.16, 1.5, 12], "900 K": [0.021, 0.12, 1.2, 9.6]}}, "undoped_seebeck_coefficient_microvolt_per_K": {"600 K": -598, "900 K": -407}, "undoped_seebeck_coefficient_with_scattering_by_density_of_states_microvolt_per_K": {"600 K": -696, "900 K": -445}, "undoped_seebeck_coefficient_by_axis_microvolt_per_K": {"best conducting": {"600 K": -608, "900 K": -408}, "second": {"600 K": -591, "900 K": -404}, "third": {"600 K": -594, "900 K": -409}}, "undoped_conductivity_over_relaxation_time_1e18_per_ohm_m_s": {"600 K": 0.0013, "900 K": 0.04}, "undoped_conductivity_over_relaxation_time_by_axis_1e18_per_ohm_m_s": {"best conducting": {"600 K": 0.0014, "900 K": 0.043}, "second": {"600 K": 0.0013, "900 K": 0.039}, "third": {"600 K": 0.0012, "900 K": 0.038}}, "undoped_carriers_of_each_sign_per_cm3": {"600 K": 7000000000000000.0, "900 K": 2.5e+17}, "fermi_level_below_the_valence_band_top_eV": {"300 K": [-0.09, -0.03, 0.04, 0.17], "600 K": [-0.26, -0.14, -0.02, 0.14], "900 K": [-0.46, -0.29, -0.11, 0.1]}, "conductivity_mass_in_electron_masses": {"300 K": [1.4, 1.4, 1.5, 1.9], "600 K": [1.7, 1.8, 1.8, 2.2], "900 K": [2.2, 2.2, 2.3, 2.6]}, "seebeck_mass_in_electron_masses": {"300 K": [1.5, 1.6, 1.9, 2.5], "600 K": [2.2, 2.2, 2.2, 2.5], "900 K": [2.4, 2.4, 2.4, 2.6]}, "highest_power_factor_over_relaxation_time_1e10_W_per_m_K2_s": {"300 K": 8.5, "600 K": 23, "900 K": 33}, "doping_at_that_power_factor_per_cm3": {"300 K": 4e+20, "600 K": 8e+20, "900 K": 1e+21}, "seebeck_coefficient_at_that_power_factor_microvolt_per_K": {"300 K": 106, "600 K": 143, "900 K": 175}, "gap_of_these_bands_eV": 0.85}, "structure": {"cell": {"a": 6.661, "b": 6.928, "c": 10.405, "beta": 129.46}, "sites": [["Ag", "2a", 0, 0.1512, 0], ["Ag", "2a", 0.2283, 0.317, 0.7537], ["Hg", "2a", 0.7211, 0.3116, 0.2383], ["Ge", "2a", 0.491, 0.1822, 0.4975], ["S", "2a", 0.1596, 0.1835, 0.5001], ["S", "2a", 0.3676, 0.3322, 0.267], ["S", "2a", 0.6081, 0.1179, 0.9922], ["S", "2a", 0.8278, 0.3295, 0.7285]], "relaxed_in": "r²SCAN", "starting_structure": "a calculated one from the Materials Project"}, "ground_state": {"method": "r²SCAN", "program": "dft", "energy_above_hull_meV_per_atom": 0, "magnetic_order": "none"}, "notes_on_the_results": {"notes": ["The undoped crystal's own electrons and holes change the coefficient by 10 μV/K or more up to 10¹⁹ per cm³ at 900 K, and the second set's often at heavier doping and lower temperature too. Those values hang on the gap, and on giving electrons and holes the same relaxation time. r²SCAN usually makes a gap too narrow. HSE06 gives these bands a gap of 1.54 eV.", "The bands have a gap of 0.85 eV, against a gap of 0.87 eV without spin–orbit coupling.", "Within 0.3 eV of their top, the valence bands have maxima at Γ (one valley), at Γ (one valley, 0.06 eV lower), at the zone-boundary point k = (0, 0.5, 0) (one valley, 0.13 eV lower), at Γ (one valley, 0.15 eV lower) and further off at other points. Here k is in the reciprocal axes of the conventional cell. Valleys with a barrier of under 15 meV between them count as one. Where two bands cross, the interpolation can make the crossing look like a valley.", "The sums count the calculated bands' states within 1.2 eV of the band edges, with BoltzTraP2's limit on the Fermi function's argument (fd._FD_XMAX) set to 60. For the second set, our script finds the mean squared velocity at each energy in bins of 0.005 meV, on up to eight randomly shifted k-meshes.", "BoltzTraP2 interpolated the bands from 428 k-points that symmetry leaves distinct, and misses further points near the edges by about 2 meV. The crystal's lattice planes lie up to 8.0 Å apart, so each k-point near a band edge was put on a line of 16 across the zone, at right angles to those planes. As a check, the sums were repeated with lines of half as many, and with a Fourier series that is smoother from one line to the next, each time with other random shifts. That changes the given tables of Seebeck coefficients and conductivities by 5% or less, with a coefficient's size taken as at least 86 μV/K and at most 500.", "The undoped values hang on the gap, and the coefficient above all on the assumption that electrons and holes have the same relaxation time. At 600 K they hold only for a perfect crystal, since a real one's defects can outnumber so few carriers. At 300 K so few carriers cross the gap that they aren't given.", "The highest power factor is sought among the dopings of 10¹⁷ to 10²¹ per cm³ that give the coefficient the carriers' own sign, and leave the Fermi level within 0.5 eV of the gap. At 900 K it is still rising at one of those limits."]}, "run_times": {"this_property": ["r²SCAN+SOC single point with band energies, 6 runs (16 atoms, 54 k-points): from 39 s (bands at 5 k-points) to 8.0 min (bands at 169 k-points) on 16 vCPUs, summing to 18 min.", "BoltzTraP2, band interpolation and Boltzmann transport, 3 runs (16 atoms, 18 bands): from 25 s to 49 s (both of those: 428 irreducible k-points) on 4 vCPUs (AMD EPYC), summing to 1.9 min.", "BoltzTraP2, band interpolation and search for valleys (16 atoms, 18 bands, 96 irreducible k-points): 11 s on 4 vCPUs (AMD EPYC).", "Together these used 5.0 vCPU-hours."]}}